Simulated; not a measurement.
{"formula": "BaDy2PdO5", "space_group": "P4/mbm", "property": "point defect", "of": {"defect": "Dy vacancy"}, "method": {"name": "HSE06 supercell at one k-point, with the atoms held where r²SCAN left them after a search in PBEsol, and corrected for its size", "program": "VASP 6.6.1, with our DFT code for the band gap and the permittivities, and pydefect 0.10.1 for the correction", "known_error": "This sort of defect wasn't checked systematically, but donors' levels deeper than 0.1 eV were 0.3 eV from measured ones on average, and anion vacancies' 0.5 eV; it binds localised holes less deeply than our study in r²SCAN, by up to 2 eV in the widest gaps."}, "notes": ["At a charge of −1 or above, the vacancy's holes can bond the anions around it in many ways. So further starting structures brought those anions together, or moved one towards the empty site. The most promising new structures, if any, were also relaxed in r²SCAN, and count where it finds them clearly lower. A still lower one isn't ruled out.", "Only the nearest neighbours are listed, so longer bonds may be left out.", "In such a compound of Pd, HSE06's gap may be too wide as well as too narrow, and the levels' depths err with it.", "The remaining notes are on the crystal's structure and ground state.", "Dy is calculated as trivalent, with its 4f electrons held in the core, so their moment and levels are left out. Its PAW file is pslibrary's, regenerated with an added f projector that was set by agreement with VASP.", "The gap in r²SCAN is usually too narrow, but the 4f levels that are left out, above all Pr's and Tb's, can really lie inside a wide gap, and make the real one narrower still."], "caution": "Some of these results are doubtful; see the notes after them.", "values": {"host_band_gap_eV": 3.89, "stable_charges": [0, -1, -3], "further_charges_may_be_stable": true, "transition_levels": [{"charges": "0/-1", "above_valence_band_eV": null, "below_conduction_band_eV": null}, {"charges": "-1/-3", "above_valence_band_eV": 0.68, "below_conduction_band_eV": 3.21}]}, "structure": {"cell": {"a": 6.512, "c": 5.855}, "sites": [["Ba", "2a", 0, 0, 0], ["Dy", "4h", 0.1731, 0.6731, 0.5], ["Pd", "2d", 0, 0.5, 0], ["O", "2b", 0, 0, 0.5], ["O", "8k", 0.3591, 0.8591, 0.259]], "relaxed_in": "r²SCAN", "starting_structure": "a measured one from the Crystallography Open Database"}, "ground_state": {"method": "r²SCAN", "program": "our DFT code", "energy_above_hull_meV_per_atom": 0, "magnetic_order_without_4f_moments": "none"}, "notes_on_the_results": {"notes": ["Charges from +1 to −3 were calculated, in a supercell of 72 atoms whose images lie 10.9 Å apart. There, at one mean-value k-point, away from Γ, VASP relaxed 33 defect structures with PBEsol, and then, with r²SCAN, the best at each charge that the defect held. A relaxation stops, often at its first step in the second functional, once it is predicted to gain under 4 meV more in the first or 8 meV in the second, and that gain is counted. One that runs out of steps may have up to 50 meV left. The size correction (after Kumagai and Oba) uses a static permittivity of 23.", "VASP then ran HSE06 on three of the defect's structures and on the perfect cell, with the atoms held. Those are the states that were stable in r²SCAN or might become so, and the hybrid hasn't tested any other charge. The valence-band top is the perfect cell's highest level, moved by r²SCAN's step from its k-point to the true top, and the gap of 3.9 eV is HSE06's by our DFT code. The 4f electrons of Dy are held in the core, so any band edge, level or trapping that they would bring is left out.", "As the Fermi level rises through the gap, the defect's charge goes from 0 to −1, then −3. (0/−1) isn't settled: at a charge of 0, its hole might trap itself in so polar a crystal, and no distortion that would trap it was calculated. (−1/−3) lies 0.68 eV above the valence-band top and 3.21 eV below the conduction-band bottom. It takes more than one electron at once, but there the charge −2 lies 0.05 eV higher, so near that a negative U isn't shown. It isn't known whether the defect can turn positive.", "Counting from the valence-band top, the study from r²SCAN's energies, in the same gap, has (0/−1) not settled; (−1/−2) unsettled at 0.17 eV; (−2/−3) at 0.96 eV. That study's energy at a charge of −2 isn't plain r²SCAN's, whose self-interaction tends to spread a carrier. The trapped hole's energy is taken from its orbital, as calculated in the same structure without that carrier.", "At a charge of −3, its 8 nearest O (at first 2.22 to 2.49 Å away) move about 0.2 Å outwards. At a charge of −1, one O atom nearby moves 1.4 Å, and then has 1 O at 1.50 Å.", "At a charge of −1, HSE06 leaves a force of 0.9 eV/Å, net of any in the perfect cell, on an atom, so that state might gain up to some tenths of an eV by relaxing. With self-interaction taken out, the study in r²SCAN traps a hole 0.96 eV from the valence-band top, at a charge of −2. Methods can differ by half an eV or more on such a carrier, even on one structure."]}, "run_times": {"this_property": ["Our DFT code, r²SCAN single point (18 atoms, 36 k-points): 13 s on 4 vCPUs (Intel Xeon).", "Our DFT code, HSE06 single point with band energies (18 atoms, 36 k-points, bands at 6 k-points): 2.6 min on 16 vCPUs (Intel Xeon).", "Our DFT code, r²SCAN single point with band energies (18 atoms, 5×5×5 k-mesh, bands at 4 k-points): 21 s on 4 vCPUs (Intel Xeon).", "Our DFT code, r²SCAN DFPT Γ-point phonons, permittivity and Born charges with their ground state (18 atoms, 54 k-points, 96-point k-mesh for the field's response in a reduced basis): 4.4 min on 16 vCPUs (AMD EPYC).", "pydefect, finite-size charge corrections, 46 runs: 2 to 4 s each on 4 vCPUs, summing to 1.9 min.", "Its runs, timed or not, include those on the perfect crystal, and the semilocal search for the defect's structures."]}}